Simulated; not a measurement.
{"formula": "La2Ni4Ge3P", "space_group": "P4mm", "property": "relaxed structure and formation energy", "method": {"name": "r²SCAN", "program": "dft", "known_error": "On alloys and other crystals with few anions or none in our tests, it missed measured formation enthalpies by 0.05 eV per atom and volumes by 1.5% on average. Its competing phases and elements may have used any of our builds. Put on one zero, their energies agreed within 0.13 meV per atom in nine of ten, but about one magnetic run in fifty ended in another state."}, "notes": ["A learned potential took the relaxation's first steps, and DFT finished it. No distortion of lower symmetry was looked for, except any that an order of spins or orbitals brings, so the crystal may be unstable against one.", "The hull is built from a list of measured and predicted phases of these elements, in the same method. Most of those were relaxed by a learned potential and then loosely by DFT, which in a few left the potential's cell as it was.", "In our tests the cohesive energies of 22 transition metals missed by 0.4 eV per atom on average, and a compound carries its elements' errors in proportion.", "The states at the Fermi level are averaged over about 0.1 eV.", "A label such as La1 counts that element's sites, in the structure's order.", "Our list of phases has no other structure of this formula, so none was compared.", "The relaxed crystal is itself among the listed phases, one from the Materials Project."], "structure": {"cell": {"a": 4.126, "c": 9.895}, "sites": [["La", "1a", 0, 0, 0], ["La", "1b", 0.5, 0.5, 0.4907], ["Ni", "2c", 0.5, 0, 0.2358], ["Ni", "2c", 0.5, 0, 0.7472], ["Ge", "1a", 0, 0, 0.3586], ["Ge", "1a", 0, 0, 0.6296], ["Ge", "1b", 0.5, 0.5, 0.8615], ["P", "1b", 0.5, 0.5, 0.1344]], "relaxed_in": "r²SCAN", "before_relaxation": {"source": "a calculated one from the Materials Project", "space_group": "P4mm", "cell": {"a": 4.16, "c": 9.817}, "sites": [["La", "1a", 0, 0, 0], ["La", "1b", 0.5, 0.5, 0.4918], ["Ni", "2c", 0.5, 0, 0.2363], ["Ni", "2c", 0.5, 0, 0.7469], ["Ge", "1a", 0, 0, 0.3619], ["Ge", "1a", 0, 0, 0.6276], ["Ge", "1b", 0.5, 0.5, 0.8626], ["P", "1b", 0.5, 0.5, 0.1342]]}}, "values": {"formation_energy_eV_per_atom": -0.796, "energy_above_hull_meV_per_atom": 16, "cohesive_energy_eV_per_atom": 4.95, "band_gap_eV": 0.0, "states_at_fermi_level_per_eV_per_atom": 0.62, "unenhanced_sommerfeld_coefficient_mJ_per_K2_per_mol_of_atoms": 1.47, "density_g_per_cm3": 7.51, "volume_Å3_per_atom": 16.84, "magnetic_order": "none", "dimensions_of_bonding": 3, "is_polar": true, "nearest_neighbours_Å": {"Ni–P": 2.29, "Ni–Ge": 2.35, "La–Ni": 3.11, "La–Ge": 3.2}, "neighbours": {"La1": "8 Ni (4 at 3.11 and 4 at 3.24 Å), 4 P at 3.21 Å and 4 Ge at 3.22 Å [1 more Ge at 3.55 Å]", "La2": "8 Ge (4 at 3.20 and 4 at 3.23 Å) and 8 Ni (4 at 3.26 and 4 at 3.27 Å) [1 more Ge at 3.67 Å]", "Ni1": "2 P at 2.29 Å, 2 Ge at 2.39 Å, 4 Ni at 2.92 Å and 4 La (2 at 3.11 and 2 at 3.26 Å)", "Ni2": "4 Ge (2 at 2.35 and 2 at 2.37 Å), 4 Ni at 2.92 Å and 4 La (2 at 3.24 and 2 at 3.27 Å)", "Ge1": "4 Ni at 2.39 Å, 1 Ge at 2.68 Å and 4 La at 3.20 Å [1 more La at 3.55 Å]", "Ge2": "4 Ni at 2.37 Å, 1 Ge at 2.68 Å and 4 La at 3.23 Å [1 more La at 3.66 Å]", "Ge3": "4 Ni at 2.35 Å, 1 P at 2.70 Å and 4 La at 3.22 Å [1 more La at 3.67 Å]", "P": "4 Ni at 2.29 Å, 1 Ge at 2.70 Å and 4 La at 3.21 Å"}, "lowest_mixture_of_other_formulas": [{"formula": "LaNi2Ge2", "space_group": "I4/mmm", "share_of_atoms": 0.5, "formation_energy_eV_per_atom": -0.701, "structure_is_from": "the Materials Project"}, {"formula": "LaNi2GeP", "space_group": "P4/nmm", "share_of_atoms": 0.5, "formation_energy_eV_per_atom": -0.923, "structure_is_from": "OQMD"}], "energy_above_that_mixture_meV_per_atom": 16}, "notes_on_the_results": {"notes": ["Through its 4 P, La1 shares edges with 4 La, and corners with 4 La (La–P–La 131°). That count leaves out Ni and Ge.", "The formation energy is relative to double hcp La, ferromagnetic fcc Ni, diamond Ge and black P (measured enthalpies usually start from red P or else from white P, which lies higher).", "No lower state came from starting with parallel or opposed spins. The first, coarse run had moments, which died in the relaxation."]}, "run_times": {"relaxation_and_ground_state": ["r²SCAN single point, 10 runs: from 10 s (10 atoms, 196 k-points, light settings) to 48 s (20 atoms, 98 k-points, spin-polarised, light settings) on 4 vCPUs (AMD EPYC), summing to 3.6 min.", "r²SCAN single point, 2 runs (20 atoms, spin-polarised, light settings): 28 s (100 k-points) and 35 s (108 k-points) on 16 vCPUs (AMD EPYC).", "r²SCAN relaxation, 2 runs (10 atoms, 256 k-points, spin-polarised, 5 steps): 19 to 21 s each on 16 vCPUs (AMD EPYC).", "r²SCAN single point with band energies (10 atoms, 256 k-points, bands at 144 k-points): 12 s on 16 vCPUs (AMD EPYC).", "Together these used 45 vCPU-minutes."]}}